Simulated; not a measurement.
{"formula": "K2GeAs2", "space_group": "Ibam", "property": "point defect", "of": {"defect": "Sb on Ge's site"}, "method": {"name": "DD-RSH-CAM supercell at one k-point, with the atoms held where r²SCAN+rVV10 left them after a search in PBEsol, and corrected for its size", "program": "VASP 6.6.1, with our DFT code for the band gap and the permittivities, and pydefect 0.10.1 for the correction", "known_error": "Seventeen donors' levels were 0.19 eV from measured ones on average, but the six deeper than 0.1 eV were 0.4 off and the worst 1.7."}, "notes": ["Charges from +1 to −1 were calculated, in a supercell of 50 atoms whose images lie 12.3 Å apart. There, at one mean-value k-point, away from Γ, VASP relaxed eleven defect structures with PBEsol, and then, with r²SCAN+rVV10, the best at each charge that the defect held. A relaxation stops, often at its first step in the second functional, once it is predicted to gain under 4 meV more in the first or 8 meV in the second, and that gain is counted. One that runs out of steps may have up to 50 meV left. The size correction (after Kumagai and Oba) uses a static permittivity of 7.2 to 16.5 by axis.", "Only the nearest neighbours are listed, so longer bonds may be left out."], "caution": "The crystal's structure or ground state is in some doubt; see the notes after the results.", "structure": {"cell": {"a": 6.957, "b": 13.291, "c": 6.528}, "sites": [["K", "8j", 0.1662, 0.3575, 0], ["Ge", "4a", 0, 0, 0.25], ["As", "8j", 0.1736, 0.1039, 0]], "relaxed_in": "r²SCAN+rVV10", "starting_structure": "a measured one from the Crystallography Open Database"}, "values": {"host_band_gap_eV": 1.96, "stable_charges": [1, 0, -1], "transition_levels": [{"charges": "+1/0", "above_valence_band_eV": 1.23, "below_conduction_band_eV": 0.73}, {"charges": "0/-1", "above_valence_band_eV": 1.72, "below_conduction_band_eV": 0.24}]}, "ground_state": {"method": "r²SCAN+rVV10", "program": "our DFT code", "energy_above_hull_meV_per_atom": 0, "magnetic_order": "none"}, "notes_on_the_results": {"notes": ["VASP then ran DD-RSH-CAM on three of the defect's structures and on the perfect cell, with the atoms held. Those are the states that were stable in r²SCAN or might become so, and the hybrid hasn't tested any other charge. The valence-band top is the perfect cell's highest level, moved by r²SCAN's step from its k-point to the true top, and the gap of 2.0 eV is DD-RSH-CAM's by our DFT code. DD-RSH-CAM's share of exact exchange falls from 100% at short range to 16% at long range, which is the inverse of the crystal's electronic permittivity, and is half way between at 0.4 Å.", "As the Fermi level rises through the gap, the defect's charge goes from +1 to 0, then −1. (+1/0) lies 1.23 eV above the valence-band top and 0.73 eV below the conduction-band bottom. (0/−1) lies 1.72 eV above the valence-band top and 0.24 eV below the conduction-band bottom.", "Counting from the valence-band top, the study from r²SCAN+rVV10's energies, in HSE06's gap of 1.6 eV, has (+1/0) at 0.70 eV; (0/−1) at 1.21 eV. That puts (+1/0) 0.88 eV and (0/−1) 0.37 eV below HSE06's conduction-band bottom.", "At a charge of +1, it has 4 As at 2.58 Å, where Ge had 4 As at 2.46 Å. At a charge of 0, with one unpaired electron and 75% of the atoms' spin on four As and one Sb, it has 4 As at 2.66 Å, where Ge had 4 As at 2.46 Å. At a charge of −1, it has 4 As at 2.74 to 2.78 Å and 2 Ge at 3.31 Å, where Ge had 4 As at 2.46 Å and 2 Ge at 3.26 Å.", "The remaining notes are on the crystal's structure and ground state.", "At its size, the gap in r²SCAN+rVV10 is typically 20 to 40% too narrow, by our tests, and can be under half the real one."]}, "run_times": {"this_property": ["Our DFT code, r²SCAN DFPT permittivity and Born charges with their ground state (10 atoms, 75 k-points, further k-points of its own for the field's response): 34 s on 4 vCPUs (Intel Xeon 6975P-C).", "Our DFT code, RPA@r²SCAN dielectric matrix at one q-point with its ground state (10 atoms, 4 k-points, 1,259 empty bands, 150 eV screening cutoff): 27 s on 16 vCPUs (AMD EPYC).", "Our DFT code, DD-RSH-CAM single point (10 atoms, 48 k-points): 37 min on 16 vCPUs (Intel Xeon).", "Our DFT code, DD-RSH-CAM's screened stand-in single point with band energies (10 atoms, 48 k-points, bands at 2 k-points): 28 min on 16 vCPUs (Intel Xeon).", "Our DFT code, r²SCAN single point, 2 runs (10 atoms): 6 s (32 k-points) and 16 s (128 k-points) on 4 vCPUs (AMD EPYC).", "Our DFT code, r²SCAN single point with band energies, 3 runs (10 atoms, 32 k-points): from 12 s (bands at 17 k-points) to 22 s (bands at 61 k-points) on 4 vCPUs (AMD EPYC), summing to 46 s.", "Our DFT code, HSE06 single point with band energies (10 atoms, 48 k-points, bands at 2 k-points): 22 min on 16 vCPUs (Intel Xeon).", "Our DFT code, r²SCAN single point with band energies (10 atoms, 75 k-points, bands at 4 k-points): 14 s on 4 vCPUs (Intel Xeon).", "Our DFT code, r²SCAN DFPT Γ-point phonons, permittivity and Born charges with their ground state (10 atoms, 75 k-points, further k-points of its own for the field's response): 53 s on 16 vCPUs (Intel Xeon).", "pydefect, finite-size charge corrections, 12 runs: 2 s each on 4 vCPUs, summing to 24 s.", "Its runs, timed or not, include those on the perfect crystal, and the semilocal search for the defect's structures."]}}